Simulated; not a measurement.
{"formula": "Mg8Mn3O11", "space_group": "R-3m", "property": "altermagnetism and spin splitting", "method": {"name": "r²SCAN+U (U = 1.7 eV on Mn)", "program": "dft", "known_error": "Its classing of a given order agreed with a second analysis for all 137 antiferromagnets in our tests, so it is as sure as the calculated order and structure."}, "notes": ["These values belong to the calculated collinear order, which may well not be the real one, and another order would have others.", "The remaining notes are on the crystal's structure and ground state.", "A non-collinear magnetic order, of which none was calculated, may be lower.", "In our tests on oxides of divalent Mn or Ni, the gap in r²SCAN with a U was mostly too narrow, by up to 1.8 eV.", "r²SCAN+U can choose the wrong magnetic order, or give one to a crystal that really has none."], "structure": {"cell": {"a": 3.013, "c": 81.915}, "sites": [["Mg", "6c", 0, 0, 0.1814], ["Mg", "6c", 0, 0, 0.2728], ["Mg", "6c", 0, 0, 0.3643], ["Mg", "6c", 0, 0, 0.4557], ["Mn", "3a", 0, 0, 0], ["Mn", "6c", 0, 0, 0.0914], ["O", "3b", 0, 0, 0.5], ["O", "6c", 0, 0, 0.0457], ["O", "6c", 0, 0, 0.1372], ["O", "6c", 0, 0, 0.2254], ["O", "6c", 0, 0, 0.3168], ["O", "6c", 0, 0, 0.4083]], "relaxed_in": "r²SCAN+U (U = 1.7 eV on Mn)", "starting_structure": "a calculated one from the Materials Project"}, "values": {"is_altermagnet": false, "largest_spin_moment_within_a_sphere_μB": 4.24}, "ground_state": {"method": "r²SCAN+U", "program": "dft", "energy_above_hull_meV_per_atom": 14, "magnetic_order": "antiferromagnetic"}, "notes_on_the_results": {"notes": ["In the calculated order, spins are opposed in 2/3 of the Mn1–Mn1 pairs at 3.01 Å and in 2/3 of the Mn2–Mn2 pairs at 3.01 Å. An element's sites are numbered as they come in the structure. The real crystal's pattern can be another.", "It isn't an altermagnet, since a translation takes one spin's atoms to the other's, which makes the two spins' bands the same at every k-point. None of the orders that were searched is one."]}}